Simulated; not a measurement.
{"formula": "Mn3OF5", "space_group": "Cm", "property": "Bader charges", "method": {"name": "r²SCAN+U (U = 1.7 eV on Mn), with Bader's analysis of the density", "program": "our DFT code", "known_error": "In our tests on over 100 crystals, our DFT code's and VASP's mean charges of an element differed by 0.01 e in the median, and by about 0.3 e at most, in perchlorates, where our DFT code's match a calculation with all the electrons."}, "notes": ["Sites are numbered by element in the order of the structure's list, and are given only where an element's atoms differ by 0.05 e or more.", "A Bader charge is not an oxidation state: in a salt it's usually smaller, and in an alloy it also counts how the atoms share the space.", "Our own script averages the atoms' charges, and gives any maximum of the density on a bond between two like atoms of a non-metal or metalloid to those atoms.", "The remaining notes are on the crystal's structure and ground state.", "In our tests on five chlorides and bromides, the gap in r²SCAN with a U was up to 1.5 eV too narrow. We have tested no fluoride, whose gap may be several eV too narrow.", "r²SCAN+U can choose the wrong magnetic order, or give one to a crystal that really has none."], "caution": "The crystal's structure or ground state is in some doubt; see the notes after the results.", "structure": {"cell": {"a": 9.293, "b": 6.934, "c": 7.376, "beta": 109.97}, "sites": [["Mn", "2a", 0, 0, 0], ["Mn", "2a", 0.0032, 0, 0.5181], ["Mn", "2a", 0.3186, 0, 0.8566], ["Mn", "2a", 0.3339, 0, 0.3304], ["Mn", "2a", 0.6484, 0, 0.1849], ["Mn", "2a", 0.6586, 0, 0.6817], ["O", "2a", 0.1131, 0, 0.8098], ["O", "2a", 0.4148, 0, 0.1358], ["F", "2a", 0.2515, 0, 0.5482], ["F", "2a", 0.5391, 0, 0.8742], ["F", "2a", 0.7689, 0, 0.4809], ["F", "2a", 0.8888, 0, 0.209], ["F", "4b", 0.1644, 0.1946, 0.1935], ["F", "4b", 0.3284, 0.304, 0.8388], ["F", "4b", 0.4954, 0.1932, 0.4941]], "relaxed_in": "r²SCAN+U (U = 1.7 eV on Mn)", "starting_structure": "a calculated one from the Materials Project"}, "values": {"mean_charges_e": {"Mn": 1.75, "O": -1.18, "F": -0.81}, "charges_of_unlike_sites_e": {"Mn1": 1.68, "Mn2": 1.68, "Mn3": 1.88, "Mn4": 1.9, "Mn5": 1.69, "Mn6": 1.66, "O1": -1.2, "O2": -1.15}, "mean_basin_volumes_Å3": {"Mn": 9.4, "O": 14.7, "F": 13.8}}, "ground_state": {"method": "r²SCAN+U", "program": "our DFT code", "energy_above_hull_meV_per_atom": 45, "magnetic_order": "ferrimagnetic"}, "notes_on_the_results": {"notes": ["The remaining notes are on the crystal's structure and ground state.", "Another structure of this formula, one from the Materials Project in space group C2/m, lies 24 meV per atom below the crystal."]}, "run_times": {"this_property": ["Our DFT code, r²SCAN+U single point with Bader charges (18 atoms, 192 k-points, spin-polarised): 1.9 min on 16 vCPUs (Intel Xeon)."]}}